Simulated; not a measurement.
{"formula": "CePmO2I2", "space_group": "P4mm", "property": "effective masses", "method": {"name": "r²SCAN+rVV10 without spin–orbit coupling or phonons, as the bare bands' conductivity masses, averaged over each edge's carriers at 300 K", "program": "Our DFT code and BoltzTraP2 26.3.1", "known_error": "We have no test on magnets or on bands as narrow as its holes', whose masses depend strongly on the functional, and whose real carriers often hop as small polarons."}, "notes": ["A carrier's mass is the harmonic mean over directions.", "The distance to the next band is the least at one k-point, among the states within 0.1 eV of the edge.", "The masses are averaged over magnetic domains.", "A density-of-states mass is that of one band with both spins which would hold as many carriers.", "Spin–orbit coupling on its heavy atoms can change the masses markedly.", "Real 4f levels, which are left out, can lie within the gap, and then take the place of a band edge.", "The moments are held in their order, which a real crystal may have lost at 300 K. Another order, even of nearly the same energy, can halve or double a heavy mass.", "Values are capped at 50 mₑ. A heavier mass is only rough, and the interpolation's noise can make it far too light.", "Coordinates of k are in the reciprocal axes of the conventional cell.", "The remaining notes are on the crystal's structure and ground state.", "Pm is calculated as trivalent, with its 4f electrons held in the core, so their moment and levels are left out. Its PAW file is pslibrary's, regenerated with an added f projector that was set by agreement with VASP.", "r²SCAN leaves the 4f electron of trivalent Ce at the Fermi level, which can make an insulator a metal. A partly filled 4f shell has several states in r²SCAN, and a calculation can end in one that is up to 0.1 eV per atom above the lowest.", "The ground state leaves out spin–orbit coupling, which may narrow its gap.", "Beside the open 4f shell of trivalent Ce, Eu or Yb, the gap in r²SCAN+rVV10 usually opens at the 4f levels, and was 4 to 8 times too narrow in our tests on five oxides.", "r²SCAN+rVV10 can choose the wrong magnetic order, or give one to a crystal that really has none."], "caution": "Some of these results are doubtful; see the notes after them.", "structure": {"cell": {"a": 4.071, "c": 9.164}, "sites": [["Ce", "1a", 0, 0, 0], ["Pm", "1b", 0.5, 0.5, 0.2529], ["O", "2c", 0.5, 0, 0.1287], ["I", "1a", 0, 0, 0.4558], ["I", "1b", 0.5, 0.5, 0.7952]], "relaxed_in": "r²SCAN+rVV10", "starting_structure": "a calculated one from the Open Quantum Materials Database"}, "values": {"electron_mass_mₑ": 2.4, "electron_masses_by_direction_mₑ": {"in the ab plane": 1.6, "along c": "over 50"}, "electron_density_of_states_mass_mₑ": 2.1, "effective_density_of_conduction_states_at_300_K_per_cm3": 7.5e+19, "conduction_bottom_at": "Γ", "distance_to_the_next_conduction_band_of_its_spin_eV": 0.26, "distance_to_the_conduction_bottom_of_the_other_spin_eV": 0.6, "hole_mass_mₑ": 30, "hole_masses_by_direction_mₑ": {"in the ab plane": 20, "along c": "over 50"}, "hole_density_of_states_mass_mₑ": 11, "effective_density_of_valence_states_at_300_K_per_cm3": 9.2e+20, "valence_top_at": "Γ", "distance_to_the_next_valence_band_of_its_spin_eV": 2.42, "distance_to_the_valence_top_of_the_other_spin_eV": 2.45}, "ground_state": {"method": "r²SCAN+rVV10", "program": "our DFT code", "energy_above_hull_meV_per_atom": 2, "magnetic_order_without_the_4f_moments_of_Pm": "ferromagnetic", "kind_of_order_is_decided_in_this_method": false}, "notes_on_the_results": {"notes": ["Electrons, whose edge lies at Γ: 1.60 mₑ in the ab plane and 530 along c, with a harmonic mean of 2.40. Their density-of-states mass, that of one band with both spins which would hold as many carriers as all their valleys do, is 2.07 mₑ. At the edge's own wavevector, the next band of its spin lies 0.41 eV higher. Among the states within 0.1 eV of the edge, that vertical distance falls to about 0.26 eV. The other spin's edge lies about 0.60 eV higher.", "Holes, whose edge lies at Γ: 20.2 mₑ in the ab plane and 4600 along c, with a harmonic mean of 30.2. Their density-of-states mass, that of one band with both spins which would hold as many carriers as all their valleys do, is 11.0 mₑ. At the edge's own wavevector, the next band of its spin lies 2.46 eV lower. Among the states within 0.1 eV of the edge, that vertical distance falls to about 2.42 eV. The other spin's edge lies about 2.45 eV lower.", "HSE06 puts the conduction bottom near k = (0.4, 0.4, 0), so the electrons' masses may differ from these.", "HSE06 puts the valence top at M, so the holes' masses may differ from these.", "The gap of these bands, 0.61 eV, is well under HSE06's, 3.28, so their edges may be other states than the real ones, or have other shapes.", "The conduction band may be cerium's 4f, which r²SCAN misplaces.", "The remaining notes are on the crystal's structure and ground state.", "The magnetic order is undecided, since the lowest states are too close to rank with confidence.", "The gap depends on the order: in r²SCAN+rVV10 and on the same k-points, another state, with opposed spins and no net moment, has a gap that is 0.15 eV wider.", "A further run in VASP shows that spin–orbit coupling may open, close or invert a gap in the ground state."]}, "run_times": {"this_property": ["Our DFT code, r²SCAN+rVV10 single point with band energies, 4 runs (6 atoms, 252 k-points, spin-polarised): from 51 s (bands at 75 k-points) to 1.7 min (bands at 320 k-points) on 16 vCPUs (Intel Xeon), summing to 4.7 min.", "Our DFT code, r²SCAN+rVV10 single point with band energies (6 atoms, 252 k-points, bands at 21 k-points, spin-polarised): 2.5 min on 4 vCPUs (Intel Xeon).", "BoltzTraP2, band interpolation and Boltzmann transport (6 atoms, 4 bands, 152 irreducible k-points): 5 s on 4 vCPUs (Intel Xeon).", "Together these used 86 vCPU-minutes."]}}